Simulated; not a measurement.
{"formula": "RhAuSb6", "space_group": "C2/m", "property": "Bader charges", "method": {"name": "r²SCAN+rVV10, with Bader's analysis of the density", "program": "our DFT code", "known_error": "In our tests on over 100 crystals, our DFT code's and VASP's mean charges of an element differed by 0.01 e in the median, and by about 0.3 e at most, in perchlorates, where our DFT code's match a calculation with all the electrons."}, "notes": ["A Bader charge is not an oxidation state: in a salt it's usually smaller, and in an alloy it also counts how the atoms share the space.", "Our own script averages the atoms' charges, and gives any maximum of the density on a bond between two like atoms of a non-metal or metalloid to those atoms.", "Electrons between the atoms, as in an electride, count as an atom's unless the density has a maximum there.", "The values leave out spin–orbit coupling."], "values": {"mean_charges_e": {"Rh": -0.59, "Au": -0.63, "Sb": 0.2}, "mean_basin_volumes_Å3": {"Rh": 20.1, "Au": 24.4, "Sb": 27.9}}, "structure": {"cell": {"a": 13.35, "b": 9.442, "c": 9.512, "beta": 134.32}, "sites": [["Rh", "4e", 0.25, 0.25, 0], ["Au", "4f", 0.25, 0.25, 0.5], ["Sb", "4i", 0.1443, 0, 0.2959], ["Sb", "4i", 0.1643, 0, 0.0106], ["Sb", "8j", 0.0093, 0.3474, 0.8554], ["Sb", "8j", 0.1515, 0.155, 0.6619]], "relaxed_in": "r²SCAN+rVV10", "starting_structure": "a calculated one from the Alexandria database"}, "ground_state": {"method": "r²SCAN+rVV10", "program": "our DFT code", "energy_above_hull_meV_per_atom": 80, "magnetic_order": "none"}, "run_times": {"this_property": ["Our DFT code, r²SCAN+rVV10 single point with Bader charges (16 atoms, 6×6×6 k-mesh): 40 s on 16 vCPUs (Intel Xeon)."]}}